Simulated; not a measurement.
{"formula": "Zr6AgAu", "space_group": "I4/mmm", "property": "Mössbauer parameters", "of": {"nucleus": "197Au"}, "method": {"name": "r²SCAN", "program": "dft", "known_error": "Those of linear gold(I) were 11 to 38% too small, and those of square-planar gold(III) up to 1.9 mm/s off, most of all where the measured one is near zero."}, "notes": ["Spin–orbit coupling is left out, which can move the gradients at and beside Au. In our tests it moved some heavy elements' by next to nothing, and Bi's in Bi₂Se₃ by over half.", "The line was fitted to shifts from −1.47 to +2.45 mm/s, so one outside that range may be further off."], "structure": {"cell": {"a": 4.546, "c": 16.695}, "sites": [["Zr", "4e", 0, 0, 0.2489], ["Zr", "8g", 0, 0.5, 0.1179], ["Ag", "2a", 0, 0, 0], ["Au", "2b", 0, 0, 0.5]], "relaxed_in": "r²SCAN", "starting_structure": "a calculated one from the Alexandria database"}, "values": {"sites": {"Au": {"isomer_shift_mm_per_s": null, "quadrupole_splitting_mm_per_s": -1.8, "Vzz_1e21_V_per_m2": -17.0, "asymmetry": 0, "Vzz_axis": "along c"}}}, "ground_state": {"method": "r²SCAN", "program": "dft", "energy_above_hull_meV_per_atom": 34, "magnetic_order": "none"}, "notes_on_the_results": {"notes": ["The parameters are for atoms at rest. Velocities are for the γ ray of 77.3 keV. The splitting has the sign of eQVzz, for the ground level's tabulated quadrupole moment Q of +547 mb (Stone, IAEA, INDC(NDS)-0833, 2021).", "At Au the isomer shift comes out as +5.36 mm/s.", "By Löwdin's projections in the DFT code, Au's d orbitals hold 9.58 electrons, and dxy + dx²−y² − (dxz + dyz)/2 − dz² is +0.01, with z along the axis of Vzz. These counts move charge from anions to cations, so they compare only between sites with like neighbours, and to about 0.03 electron. A positive imbalance makes Vzz more positive, but uneven p orbitals, which aren't counted, often outweigh it.", "The isomer shift is against a source in Pt, from the density at the nucleus by a straight line that is fitted to the measured shifts of 12 sites. It misses those by nearly a fifth of their range, so the shift isn't given as a value."]}, "run_times": {"this_property": ["r²SCAN single point with electric field gradients (8 atoms, 2,352 k-points): 66 s on 4 vCPUs (Intel Xeon).", "r²SCAN single point with electric field gradients on a coarser k-mesh as a check (8 atoms, 1,125 k-points): 42 s on 4 vCPUs (Intel Xeon).", "r²SCAN single point (8 atoms, 512 k-points): 17 s on 4 vCPUs (AMD EPYC).", "Together these used 8.3 vCPU-minutes."]}}